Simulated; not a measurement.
{"material": "amorphous Si₅₈B₄₂ oxynitride with 18% N", "nominal_atomic_percent": {"B": 15.9, "N": 11.19, "O": 50.97, "Si": 21.95}, "how_its_cells_were_made": "The learned potential PET-MAD-S 1.6 cooled 6 melts of about 99 atoms (starting temperature 3700 to 4400 K) at 100 to 120 K/ps, with its pressure corrected to DFT's, to 45% of their starting temperature, and then to 300 K in a few ps. VASP, in r²SCAN+rVV10 without spin, then relaxed each glass's atoms and volume at 0 K. Springs kept the hot anions from pairing. So fast a quench leaves more disorder than a real glass has, and the composition may really crystallise or unmix.", "caution": "Some of these results are doubtful; see the notes after them.", "cells": 6, "density": {"method": "The volume that VASP's r²SCAN+rVV10 gave after the learned potential's quench.", "known_error": "It was 4% from the measured density (root mean square) in 45 oxide glasses and dense films.", "g_per_cm3": 2.18}, "thermal_conductivity": {"method": "Calculated by the harmonic theory of Allen and Feldman, in r²SCAN+rVV10 without spin, by our plane-wave PAW DFT code. That relaxed each cell's atoms again at its volume, to 0.003 eV/Å, and found its force constants by perturbation theory, at 500 eV and Γ. They were interpolated to 4×4×4 wavevectors, with the long-ranged forces of the Born charges. A mode's diffusivity sums its couplings to the others by the heat flux, and we gave that sum's delta function a Gaussian's standard deviation of 1.8 to 1.9 meV, which is four spacings of the lower half of the modes. The modes have Bose–Einstein statistics, and the structure is frozen at every temperature. Anharmonicity, the long free paths of sound waves, any electrons' heat and a film's interfaces are left out.", "known_error": "It usually reads low, and it failed its check on films. For about 55 bulk oxide glasses at room temperature, it gave a median 0.8 of the measured value, and 0.65 to 1.1 for eight in ten. About a quarter of those were measured as diffusivities, which we multiplied by our own heat capacities. For 19 oxide and nitride films the median was 0.8 too, but that range was 0.5 to 1.6, and it predicted the changes between one laboratory's films no better than assuming none. In–Zn and In–Ga–Zn oxides read 0.45 to 0.75, and no oxide of Hf or Zr could be checked. Other temperatures are nearly unchecked, and the cold values can be much lower still, as Si₃N₄'s was at 100 K.", "numerical_tests": "In tests on three to fourteen oxide cells each, other k-points, a higher cutoff or HSE06 moved the value at 300 K by under 2%. Twice the atoms moved Al₂O₃'s by 2%, and SiO₂'s by −1 ± 8%. VASP's force constants, with our own sum, agreed within 3% in two cells.", "at_300_k_w_per_m_k": 0.806, "its_standard_error_over_the_cells": 0.02, "by_cell_at_300_k_w_per_m_k": {"1": 0.814, "2": 0.887, "3": 0.813, "4": 0.752, "5": 0.823, "6": 0.746}, "thermal_diffusivity_at_300_k_mm2_per_s": 0.476, "by_temperature_w_per_m_k": {"100 K": 0.376, "150 K": 0.533, "200 K": 0.649, "250 K": 0.737, "300 K": 0.806, "400 K": 0.904, "500 K": 0.969, "600 K": 1.01}}, "minimum_thermal_conductivity": {"method": "Cahill and Pohl's formula, for comparison, with the speeds of sound from Voigt's averages of VASP's r²SCAN+rVV10 elastic constants. For those a learned potential proposed how the ions follow a strain.", "known_error": "For about 75 oxides and nitrides, the value at 300 K was a median 1.0 times the measured one, and 0.7 to 1.6 for eight in ten. Such cells' Young's moduli average about a fifth under the measured ones, so the speeds are probably a tenth low.", "longitudinal_and_transverse_speeds_km_per_s": [5.99, 3.46], "at_300_k_w_per_m_k": 1.1, "at_high_temperature_w_per_m_k": 1.3}, "thermodynamics": {"method": "Our harmonic sums over the same r²SCAN+rVV10 modes of our DFT code, at constant volume.", "known_error": "They weren't checked against measurements. They leave out anharmonicity, expansion, the glass transition and the configurational entropy.", "heat_capacity_j_per_g_k": {"100 K": 0.266, "150 K": 0.419, "200 K": 0.555, "250 K": 0.674, "300 K": 0.777, "400 K": 0.939, "500 K": 1.06, "600 K": 1.14}, "vibrational_entropy_at_300_k_j_per_k_and_mole_of_atoms": 12.7, "zero_point_energy_mev_per_atom": 116.0}, "vibrations": {"method": "Our sums over the same harmonic r²SCAN+rVV10 modes and Allen–Feldman diffusivities of our DFT code, with the cells pooled. A participation ratio is 1 where all atoms share a mode's energy equally.", "known_error": "They weren't checked against measurements. In four cells of various glasses, VASP's wavenumbers agreed within about 5 cm⁻¹ (root mean square). So small a cell describes the lowest band poorly, and overstates a localised mode's participation ratio.", "columns": ["per cent of the modes", "their mean diffusivity in mm²/s", "per cent of the conductivity at 300 K", "their mean participation ratio at Γ", "per cent of the infrared intensity at Γ, by the Born charges of every cell"], "by_wavenumber_per_cm": {"0 to 200": [15.7, 0.714, 41.6, 0.42, 0.2], "200 to 400": [21.2, 0.511, 35.1, 0.44, 2.8], "400 to 600": [16.5, 0.32, 13.3, 0.4, 8.5], "600 to 800": [14.1, 0.276, 6.3, 0.28, 7.7], "800 to 1000": [11.4, 0.176, 2.0, 0.22, 17.4], "1000 to 1200": [10.5, 0.179, 1.0, 0.14, 28.4], "1200 to 1400": [6.7, 0.218, 0.4, 0.12, 23.0], "1400 to 1600": [3.5, 0.251, 0.2, 0.09, 9.5], "1600 to 1800": [0.1, 0.032, 0.0, 0.02, 0.5], "1800 to 2000": [0.2, 0.026, 0.0, 0.02, 1.2], "2000 to 2200": [0.1, 0.034, 0.0, 0.02, 0.9]}}, "dielectric_response": {"method": "Perturbation theory in r²SCAN+rVV10 by our DFT code, on a shifted 2×2×2 mesh, with the ions' part from the harmonic modes at Γ. One soft mode can dominate that part in a cell, so these are medians over every cell.", "known_error": "These weren't themselves checked against measurements. In 356 oxide cells both constants were a median 2% above those of a method in VASP, whose static constant erred by about 25% against measured oxides. That one was 1.6 to 1.8 times too high for five of nine films with much La or Zr, and only 0.4 to 0.6 of the four highest measured constants, those of Nb₂O₅, SrTa₂O₆, LaLuO₃ and a bismuth borate.", "electronic_dielectric_constant": 2.4, "static_dielectric_constant": 4.25, "mean_born_charges_e": {"B": 2.19, "N": -1.91, "O": -1.65, "Si": 3.22}}, "notes_on_the_results": {"caution": ["In these cells, as last relaxed in r²SCAN+rVV10 by our DFT code, boron has only two neighbours within 2 Å at 7 of 94 sites. The learned potential's fast quench often leaves such atoms, which a real glass needn't have. In r²SCAN+rVV10, cells with them typically have a harmonic mode at 1,800 to 2,100 cm⁻¹, which cells without them lack."]}, "run_times": ["r²SCAN+rVV10 relaxation, perturbation theory with a field and Allen–Feldman sums in our DFT code, 6 runs (98 to 100 atoms): 321 to 425 s each on 16 vCPUs (AMD EPYC)."]}